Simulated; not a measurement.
{"subject": "A step of wet etching: the Si–H bond of Si(GeH₃)₃–H, attacked in water by HF₂⁻, with 3 further water molecules", "context": "The cluster is a free molecule that stands for one site of SiGe, with no lattice to hold it. The etchant is met in buffered and dilute HF. Clusters and etchants are crossed systematically, so this needn't be a workable etch, and one step's rate isn't a film's etch rate.", "cluster_smiles": "[GeH3][Si:1]([GeH3])([GeH3])[H:2]", "etchant_smiles": "[F-:3].F", "numbered_atoms": "1 is the centre, 2 leaves it, and 3 or an atom like it attacks. Protons on N, O, S and halogens are free to move, so the names are of the starting forms.", "total_charge": -1, "method": {"search": "A learned potential (OrbMol-v2), with a correction for the solvent that we fitted to DFT, searched at random for the complexes, intermediates and saddles, with protons passing directly or by way of the other molecules. It kept only paths on which the named etchant breaks the named bond, though a water may bind the centre too, and which leave the cluster's other bonds whole. So an attack by another of the molecules, on another bond or on a capping group may be faster. Most of that search ran on a quicker network that we taught to copy the potential, which then refined the lowest. All structures are closed shells, so no path by way of radicals, or of the solid's own electrons and holes, was searched.", "structures_and_vibrations": "B3LYP-D4 in PySCF, in a C-PCM continuum of water with SMD's radii (but at least 2 Å for metals), then converged the lowest candidates, followed each saddle downhill to both its ends by relaxations in short steps, and gave the vibrations, by differences of its forces. Its basis is def2-SVP on H to F, and def2-TZVP on heavier atoms without the main groups' f functions, with diffuse functions on N, chalcogens and halogens. Every structure, vibration and energy here is from DFT or beyond. ", "energies": "Final energies are single points by PySCF, in the def2-TZVPD basis with density fitting, in SMD's continuum of water at 25 °C, with SMD18's radii for Br and I and at least 2 Å for each metal. Elements past Kr have def2's scalar-relativistic core potentials, and there is no other relativity, no spin–orbit coupling and no counterpoise correction. The second continuum is C-PCM, with 1.2 times the van der Waals radii (1.32 Å for H, and at least 2.4 Å for metals) and no surface tensions. The values in a vacuum are on the same structures. There most ions with two or more negative charges don't bind their last electrons, which only the basis holds in. CCSD(T) is a composite estimate of its basis limit in a vacuum, with ωB97M-V's solvation energy added: Hartree–Fock in quadruple zeta, MP2's correlation extrapolated from triple and quadruple zeta (both by PySCF), and Psi4's DLPNO-CCSD(T) less its local MP2 in triple zeta, with its normal cut-offs, but for a tight one on pairs and looser ones on triples. The bases are jun-cc-pV(n+d)Z for H, B to F and Al to Cl, cc-pwCVnZ for the d block, and aug-cc-pwCVnZ less its highest diffuse shell for the heavier p block, with core potentials from Cu on. The d block's outer cores and the heavier p block's d shells are correlated, and other cores are frozen. On 14 small reactions of ours, the local approximation was 0.014 eV (0.6% of their mean size) from canonical CCSD(T) on average, and at most 0.04 eV (3%), and bound every complex a little too weakly.", "charges_and_bond_orders": "Charges, Wiberg's bond orders (both in intrinsic atomic orbitals) and frontier levels are ωB97M-V's in SMD. Atoms are numbered by their lines in that point's own structure, and angles are in degrees.", "free_energies": "A free energy adds to each method's energy the zero-point and thermal terms of a rigid rotor and harmonic oscillator, with Grimme's free-rotor entropy for soft modes, at 1 mol/L. Each state is the lowest arrangement that was found for it, with no symmetry number or entropy of conformers, so values are for one bond. Changes of conformer and of hydrogen bonds, the moves of protons away from an intermediate's centre or within the reactants' and products' complexes, and a metal's uptake of water are all taken to be fast.", "barriers_and_rates": "The barrier is the largest rise in free energy along the path, from the separate reactants, their complex, or any intermediate that is reached before that rise's top. B3LYP-D4, with estimated thermal terms, judges which minima off the path are so reached. But where such a minimum seemed deep enough to raise the barrier, and its way in lay within about 30 kJ/mol of that top, ωB97M-V at 25 °C settles it for all methods. Every method's barrier is along the path that is lowest by ωB97M-V, which needn't be its own lowest. Rates are Eyring's, with no tunnelling or recrossing. The continuum is that of pure water at 25 °C at every temperature, which is a rough stand-in for a hot or concentrated bath, and its own entropy is counted in the energy. Bringing molecules together costs a gas's entropy here, so a barrier from the separate reactants probably grows too fast with temperature, by roughly 15 kJ/mol in 100 K, and these rates give no reliable activation energy."}, "known_errors": "These calculations missed their check against measurements, in every method. On 31 measured rates of molecules in water, ωB97M-V's barriers are 13 kJ/mol (17%) off on average, which is over a hundredfold in rate. It orders 49 of 53 clearly different pairs of molecules' rates rightly, but its differences are about as far off as the measured ones are large. Against 19 etch rates of Si, Ge and their compounds, each taken as one site's barrier, it's 27 kJ/mol (30%) off, and orders only 16 of 21 clear pairs rightly, so it doesn't predict selectivities. Its 22 activation energies are 30 kJ/mol (51%) too low on average. No molecule tested an oxidation, fluoride's attack on Si, or any bond of Si or Ge but Si–O, and nothing tested HfO₂, ZrO₂, a low-k film or any III–V compound but AlN. For Si–Si and Si–H bonds, ωB97M-V's barriers are 4 kJ/mol (5%) off on average against five etch rates of silicon, in baths with no oxidant. In our own tests, three new searches in place of the one, with an earlier and less thorough way of following them up, moved 102 barriers by 4 kJ/mol (6%) on average, 13 of them by over 10, and by at most 26. Converging and vibrating the structures again in a triple-zeta basis on every atom moved 21 smaller cases' barriers by 1.2 kJ/mol (1.4%) on average, and by at most 4. The forces leave out the grid's response. Adding it, on a finer grid, moved 34 structures' free energies by 0.3 kJ/mol on average (0.4% of a typical barrier), and by at most 3.", "separate_reactants": {"about": "The zero of every level is the cluster alone at 1 mol/L, and the etchant together with its waters at 1 mol/L, each in the continuum. The etchant's waters are arranged as in a further search, for forms with fewer hydrogen bonds, whose softer vibrations lower the free energy. ", "cluster": {"centre": "Si2", "centre's_charge": 0.14, "centre's_neighbours": [{"atoms": "Si2–H8", "group": "H, which leaves", "length_ang": 1.49, "bond_order": 0.96, "charge": -0.1}, {"atoms": "Si2–Ge1", "group": "GeH₃", "length_ang": 2.39, "bond_order": 0.99, "charge": 0.24, "angle_from_the_leaving_atom": 109}, {"atoms": "Si2–Ge3", "group": "GeH₃", "length_ang": 2.391, "bond_order": 0.99, "charge": 0.24, "angle_from_the_leaving_atom": 109}, {"atoms": "Si2–Ge4", "group": "GeH₃", "length_ang": 2.39, "bond_order": 0.99, "charge": 0.24, "angle_from_the_leaving_atom": 109}], "highest_filled_eV": -9.488, "lowest_empty_eV": 1.269}, "etchant_with_its_waters": {"molecules": "HF₂⁻ + 3 H₂O", "highest_filled_eV": -11.33, "imaginary_modes_counted_as_real_per_cm": ["52i"]}}, "mechanism": "associative: the centre takes a new group, and the bond breaks afterwards", "lowest_path_found": [{"point": "the reactants' complex", "molecules": "Ge₃SiH₁₀ + HF₂⁻ + 3 H₂O", "free_energy_at_25_C_kJ_per_mol": {"ωB97M-V": 38.2, "PBE0-D3(BJ)": 35.1, "r²SCAN-D4": 34.6, "LC-ωPBE-D3(BJ)": 37.9, "ωB97M-V in C-PCM": 47.0}, "energy_without_thermal_terms_by_ωB97M-V_kJ_per_mol": -27.3, "centre": "Si2", "centre's_charge": 0.13, "centre's_neighbours": [{"atoms": "Si2–H5", "group": "H, which leaves", "length_ang": 1.491, "bond_order": 0.96, "charge": -0.1}, {"atoms": "Si2–Ge1", "group": "GeH₃", "length_ang": 2.39, "bond_order": 1.0, "charge": 0.25, "angle_from_the_leaving_atom": 109}, {"atoms": "Si2–Ge3", "group": "GeH₃", "length_ang": 2.392, "bond_order": 0.99, "charge": 0.24, "angle_from_the_leaving_atom": 108}, {"atoms": "Si2–Ge4", "group": "GeH₃", "length_ang": 2.392, "bond_order": 0.99, "charge": 0.24, "angle_from_the_leaving_atom": 108}], "imaginary_modes_counted_as_real_per_cm": ["29i"]}, {"point": "saddle 1", "what": "Between the two ends of its descents, Si2–F6 forms, H20 moves from O9 to F7 and H24 moves from F6 to O9.", "unstable_mode_per_cm": "161i", "that_mode_mostly_changes": ["Si2–F6", "F7–H20", "F6–H24", "O9–H20"], "free_energy_at_25_C_kJ_per_mol": {"ωB97M-V": 80.7, "PBE0-D3(BJ)": 80.4, "r²SCAN-D4": 71.6, "LC-ωPBE-D3(BJ)": 87.2, "ωB97M-V in C-PCM": 78.6}, "energy_without_thermal_terms_by_ωB97M-V_kJ_per_mol": 10.3, "centre": "Si2", "centre's_charge": 0.35, "centre's_neighbours": [{"atoms": "Si2–H5", "group": "H, which leaves", "length_ang": 1.484, "bond_order": 0.93, "charge": -0.12}, {"atoms": "Si2–Ge1", "group": "GeH₃", "length_ang": 2.474, "bond_order": 0.85, "charge": 0.08, "angle_from_the_leaving_atom": 95}, {"atoms": "Si2–Ge3", "group": "GeH₃", "length_ang": 2.387, "bond_order": 0.98, "charge": 0.21, "angle_from_the_leaving_atom": 120}, {"atoms": "Si2–Ge4", "group": "GeH₃", "length_ang": 2.388, "bond_order": 0.98, "charge": 0.21, "angle_from_the_leaving_atom": 119}, {"atoms": "Si2–F6", "group": "F", "length_ang": 2.158, "bond_order": 0.17, "charge": -0.7, "hydrogen_bonds_accepted": 1, "angle_from_the_leaving_atom": 80}], "other_changing_bonds": [{"atoms": "F6–H24", "length_ang": 1.434, "bond_order": 0.2}, {"atoms": "F7–H20", "length_ang": 1.205, "bond_order": 0.35}, {"atoms": "O9–H20", "length_ang": 1.151, "bond_order": 0.48}, {"atoms": "O9–H24", "length_ang": 1.033, "bond_order": 0.64}]}, {"point": "intermediate 1", "what": "an adduct", "molecules": "Ge₃SiH₁₀F⁻ + HF + 3 H₂O", "free_energy_at_25_C_kJ_per_mol": {"ωB97M-V": 69.5, "PBE0-D3(BJ)": 71.7, "r²SCAN-D4": 63.4, "LC-ωPBE-D3(BJ)": 82.5, "ωB97M-V in C-PCM": 63.5}, "energy_without_thermal_terms_by_ωB97M-V_kJ_per_mol": -2.2, "centre": "Si2", "centre's_charge": 0.49, "centre's_neighbours": [{"atoms": "Si2–H5", "group": "H, which leaves", "length_ang": 1.49, "bond_order": 0.9, "charge": -0.15}, {"atoms": "Si2–Ge1", "group": "GeH₃", "length_ang": 2.555, "bond_order": 0.74, "charge": -0.01, "angle_from_the_leaving_atom": 89}, {"atoms": "Si2–Ge3", "group": "GeH₃", "length_ang": 2.394, "bond_order": 0.95, "charge": 0.18, "angle_from_the_leaving_atom": 121}, {"atoms": "Si2–Ge4", "group": "GeH₃", "length_ang": 2.394, "bond_order": 0.95, "charge": 0.18, "angle_from_the_leaving_atom": 121}, {"atoms": "Si2–F6", "group": "F", "length_ang": 1.867, "bond_order": 0.3, "charge": -0.67, "hydrogen_bonds_accepted": 1, "angle_from_the_leaving_atom": 87}]}, {"point": "saddle 2", "what": "Between the two ends of its descents, Si2–H5 breaks and H20 moves from F7 to H5.", "unstable_mode_per_cm": "363i", "that_mode_mostly_changes": ["F7–H20", "H5–H20", "Si2–H5"], "free_energy_at_25_C_kJ_per_mol": {"ωB97M-V": 99.6, "PBE0-D3(BJ)": 100.2, "r²SCAN-D4": 86.5, "LC-ωPBE-D3(BJ)": 106.9, "ωB97M-V in C-PCM": 97.7}, "energy_without_thermal_terms_by_ωB97M-V_kJ_per_mol": 32.6, "centre": "Si2", "centre's_charge": 0.52, "centre's_neighbours": [{"atoms": "Si2–H5", "group": "H₂, which leaves", "length_ang": 1.869, "bond_order": 0.33, "charge": -0.28}, {"atoms": "Si2–Ge1", "group": "GeH₃", "length_ang": 2.396, "bond_order": 0.96, "charge": 0.21, "angle_from_the_leaving_atom": 88}, {"atoms": "Si2–Ge3", "group": "GeH₃", "length_ang": 2.39, "bond_order": 0.96, "charge": 0.23, "angle_from_the_leaving_atom": 79}, {"atoms": "Si2–Ge4", "group": "GeH₃", "length_ang": 2.393, "bond_order": 0.96, "charge": 0.22, "angle_from_the_leaving_atom": 84}, {"atoms": "Si2–F6", "group": "F", "length_ang": 1.754, "bond_order": 0.42, "charge": -0.64, "hydrogen_bonds_accepted": 1, "angle_from_the_leaving_atom": 177}], "other_changing_bonds": [{"atoms": "H5–H20", "length_ang": 1.008, "bond_order": 0.42}, {"atoms": "F7–H20", "length_ang": 1.155, "bond_order": 0.39}]}, {"point": "the products' complex", "molecules": "Ge₃SiH₉F₂⁻ + H₂ + 3 H₂O", "free_energy_at_25_C_kJ_per_mol": {"ωB97M-V": -27.6, "PBE0-D3(BJ)": -4.5, "r²SCAN-D4": -22.7, "LC-ωPBE-D3(BJ)": -12.0, "ωB97M-V in C-PCM": -32.6}, "energy_without_thermal_terms_by_ωB97M-V_kJ_per_mol": -76.2, "centre": "Si2", "centre's_charge": 0.74, "centre's_neighbours": [{"atoms": "Si2–H5", "group": "H₂, which leaves", "length_ang": 3.937, "bond_order": 0, "charge": 0.01}, {"atoms": "Si2–Ge1", "group": "GeH₃", "length_ang": 2.395, "bond_order": 0.95, "charge": 0.2}, {"atoms": "Si2–Ge3", "group": "GeH₃", "length_ang": 2.396, "bond_order": 0.95, "charge": 0.19}, {"atoms": "Si2–Ge4", "group": "GeH₃", "length_ang": 2.393, "bond_order": 0.95, "charge": 0.2}, {"atoms": "Si2–F6", "group": "F", "length_ang": 1.745, "bond_order": 0.45, "charge": -0.67, "hydrogen_bonds_accepted": 0}, {"atoms": "Si2–F7", "group": "F", "length_ang": 1.968, "bond_order": 0.29, "charge": -0.63, "hydrogen_bonds_accepted": 2}]}], "barrier": {"at_25_C_kJ_per_mol": {"ωB97M-V": 99.6, "PBE0-D3(BJ)": 100.2, "r²SCAN-D4": 86.5, "LC-ωPBE-D3(BJ)": 106.9, "ωB97M-V in C-PCM": 97.7}, "range_over_the_methods_kJ_per_mol": 20.4, "that_range_as_percent_of_ωB97M-V's_barrier": 20, "by_ωB97M-V_it_runs": "from the separate reactants to saddle 2", "its_parts_by_ωB97M-V_kJ_per_mol": {"energy_in_a_vacuum": -21.5, "the_continuum": 54.1, "zero_point_energy": 2.7, "thermal_enthalpy": -3.6, "minus_T_times_entropy": 67.9}, "the_same_rise_by_the_structures'_B3LYP-D4_kJ_per_mol": 115.3}, "rates": [{"celsius": 25, "barrier_by_ωB97M-V_kJ_per_mol": 99.6, "log10_of_the_rate_per_second_with_1_mol_per_L_of_etchant": {"ωB97M-V": -4.7, "PBE0-D3(BJ)": -4.8, "r²SCAN-D4": -2.4, "LC-ωPBE-D3(BJ)": -5.9, "ωB97M-V in C-PCM": -4.3}, "log10_of_the_dilute_rate_constant_from_the_separate_reactants_by_ωB97M-V_L_per_mol_s": -4.7}, {"celsius": 80, "barrier_by_ωB97M-V_kJ_per_mol": 111.3, "log10_of_the_rate_per_second_with_1_mol_per_L_of_etchant": {"ωB97M-V": -3.6, "PBE0-D3(BJ)": -3.7, "r²SCAN-D4": -1.7, "LC-ωPBE-D3(BJ)": -4.7, "ωB97M-V in C-PCM": -3.3}}], "net_reaction": {"about": "That bond's reaction with the neutral reagent, between separate molecules in the continuum with no explicit water, each at 1 mol/L but for water, which is pure. Against eight measured equilibria, ωB97M-V's net reactions are 28 kJ/mol (109%) too favourable for the four in which HF replaces a borate's OH, and 6 (47%) off on average for the rest. Against the NBS tables (Wagman et al., J. Phys. Chem. Ref. Data 11, Suppl. 2, 1982), ωB97M-V in SMD hydrates a lone HF 14 kJ/mol (43%) too weakly, and a water 4 kJ/mol (16%) too strongly, which by itself makes the side with HF too high.", "smiles": "F + [GeH3][SiH]([GeH3])[GeH3] >> F[Si]([GeH3])([GeH3])[GeH3] + [H][H]", "free_energy_at_25_C_kJ_per_mol": {"ωB97M-V": -71.2, "PBE0-D3(BJ)": -61.1, "r²SCAN-D4": -76.3, "LC-ωPBE-D3(BJ)": -65.2, "CCSD(T)": -68.4, "ωB97M-V in C-PCM": -73.5}, "energy_without_thermal_terms_by_ωB97M-V_kJ_per_mol": -66.2}, "starts_in_the_search": 9977, "series": ["Si–H, with H or GeH₃ on the centre, in which what changes is the number of GeH₃ groups on the centre", "Si–H, with OH or GeH₃ on the centre, in which what changes is the number of GeH₃ groups on the centre", "Si–H, with F or GeH₃ on the centre, in which what changes is the number of GeH₃ groups on the centre", "Si–H, with SiH₃ or GeH₃ on the centre, in which what changes is the number of GeH₃ groups on the centre", "M–H with three M′H₃ groups, in which what changes is the elements M and M′", "Si(GeH₃)₃–H with each etchant"], "structures_ang": {"the separate cluster": ["Ge -1.909 -0.690 0.993", "Si -0.333 0.466 -0.381", "Ge 1.278 1.575 0.994", "Ge 0.770 -1.084 -1.828", "H -2.629 0.277 1.957", "H -1.181 -1.755 1.840", "H -2.979 -1.405 0.141", "H -1.051 1.481 -1.202", "H 0.602 2.580 1.951", "H 2.040 0.540 1.848", "H 2.310 2.343 0.141", "H 1.814 -0.373 -2.716", "H 1.503 -2.151 -0.988", "H -0.236 -1.806 -2.750"], "the reactants' complex": ["Ge -1.144 1.442 2.795", "Si 0.874 0.282 2.252", "Ge 0.360 -1.723 1.054", "Ge 2.312 1.744 1.019", "H 1.570 -0.095 3.515", "F -2.465 -2.285 -2.520", "F -2.980 -0.192 -1.764", "O -0.872 1.365 -1.425", "O 0.206 -2.516 -3.050", "O 1.323 -0.087 -2.187", "H -1.854 1.891 1.500", "H -0.858 2.702 3.640", "H -2.120 0.544 3.585", "H -0.742 -1.475 0.010", "H -0.144 -2.804 2.036", "H 1.605 -2.278 0.331", "H 3.409 0.953 0.273", "H 1.514 2.553 -0.021", "H 3.004 2.743 1.971", "H -2.721 -1.262 -2.147", "H -1.671 0.789 -1.526", "H -0.880 1.646 -0.498", "H -0.751 -2.434 -2.852", "H 0.599 -1.671 -2.736", "H 0.559 0.442 -1.846", "H 1.868 -0.273 -1.408"], "saddle 1": ["Ge 3.241 -1.902 -0.036", "Si 0.870 -1.615 0.611", "Ge -0.011 -2.078 -1.559", "Ge 1.096 0.665 1.284", "H 0.878 -2.684 1.641", "F -1.175 -1.486 1.286", "F -3.106 2.010 1.482", "O -1.237 1.443 -1.692", "O -2.662 0.121 0.149", "O -1.391 3.512 0.116", "H 4.249 -1.717 1.141", "H 3.763 -0.922 -1.130", "H 3.587 -3.313 -0.604", "H -1.550 -2.091 -1.678", "H 0.503 -3.447 -2.070", "H 0.521 -1.016 -2.553", "H 1.440 1.533 0.051", "H -0.139 1.290 1.966", "H 2.286 0.816 2.265", "H -2.890 1.020 0.831", "H -1.182 2.244 -1.113", "H -0.330 1.103 -1.744", "H -2.124 0.503 -0.603", "H -2.045 -0.549 0.636", "H -2.027 3.020 0.696", "H -0.566 3.540 0.624"], "intermediate 1": ["Ge 3.693 -0.612 -0.042", "Si 1.384 -0.914 -1.095", "Ge 0.767 -2.440 0.644", "Ge 0.910 1.409 -0.763", "H 2.053 -1.392 -2.337", "F -0.242 -1.180 -1.973", "F -3.472 1.365 -1.348", "O -2.460 -0.675 -0.665", "O -1.666 0.187 1.768", "O -2.615 2.643 0.940", "H 4.650 0.354 -0.826", "H 3.801 -0.056 1.420", "H 4.561 -1.917 0.046", "H -0.657 -3.042 0.544", "H 1.751 -3.635 0.719", "H 0.857 -1.728 2.017", "H -0.439 1.913 -1.333", "H 0.908 1.728 0.752", "H 2.015 2.300 -1.384", "H -3.015 0.444 -1.080", "H -2.131 -0.466 0.253", "H -1.643 -0.874 -1.194", "H -0.697 0.214 1.805", "H -2.994 2.305 0.099", "H -1.944 1.116 1.579", "H -3.376 2.954 1.452"], "saddle 2": ["Ge -0.072 1.619 1.391", "Si -0.025 -0.743 0.992", "Ge -0.903 -2.104 2.750", "Ge 0.110 -1.795 -1.153", "H -1.853 -0.662 0.611", "F 1.677 -0.887 1.395", "F -2.791 0.522 -0.937", "O 3.375 0.509 -0.381", "O 1.628 1.254 -2.431", "O -0.962 2.136 -2.064", "H 0.400 1.869 2.846", "H 0.907 2.392 0.481", "H -1.465 2.264 1.248", "H 0.192 -2.681 3.681", "H -1.878 -1.295 3.638", "H -1.699 -3.299 2.177", "H -0.506 -0.962 -2.293", "H -0.678 -3.127 -1.099", "H 1.563 -2.140 -1.556", "H -2.280 -0.107 -0.114", "H 2.855 0.005 0.271", "H 2.720 0.773 -1.066", "H 1.547 0.474 -3.001", "H 0.695 1.530 -2.256", "H -0.932 2.916 -1.490", "H -1.623 1.539 -1.639"], "the products' complex": ["Ge -2.818 -0.603 1.041", "Si -0.888 -1.017 -0.317", "Ge -0.195 0.664 -1.877", "Ge 0.625 -2.761 0.312", "H 1.071 -2.526 -3.381", "F -1.746 -1.966 -1.504", "F 0.086 0.046 1.021", "O 2.649 0.803 0.675", "O 1.758 3.491 0.846", "O -0.686 2.486 1.840", "H -2.539 -0.867 2.540", "H -4.036 -1.473 0.645", "H -3.276 0.873 0.939", "H 1.341 0.686 -2.060", "H -0.593 2.082 -1.403", "H -0.807 0.469 -3.287", "H 2.095 -2.371 0.024", "H 0.365 -4.102 -0.417", "H 0.546 -3.052 1.831", "H 2.837 0.609 -0.256", "H 1.395 -2.093 -2.845", "H 1.734 0.464 0.809", "H 2.173 2.607 0.746", "H 0.861 3.272 1.181", "H -1.491 2.707 1.347", "H -0.460 1.573 1.547"]}, "run_times": ["search by a learned potential (OrbMol-v2) plus a model of solvation (26 atoms): 691 s on 32 vCPUs (AMD EPYC).", "convergence of saddles, with the descents to their ends, by B3LYP-D4 in C-PCM water, in PySCF, 2 runs (26 atoms): 801 to 996 s each on 8 vCPUs (AMD EPYC).", "relaxation of the lowest candidates by B3LYP-D4 in C-PCM water, in PySCF, 5 runs (14 to 26 atoms): 48 to 706 s each on 8 vCPUs (AMD EPYC, Intel Xeon).", "vibrations by B3LYP-D4 in C-PCM water, in PySCF, 5 runs (26 atoms): 570 to 728 s each on 32 vCPUs (AMD EPYC, Intel Xeon).", "search by a learned potential (OrbMol-v2) plus a model of solvation, 3 runs (12 to 14 atoms): 29 to 333 s each on 16 vCPUs (AMD EPYC, Intel Xeon).", "relaxation of the lowest candidates by B3LYP-D4 in C-PCM water, in PySCF, 4 runs (2 to 14 atoms): 12 to 132 s each on 4 vCPUs (AMD EPYC).", "vibrations by B3LYP-D4 in C-PCM water, in PySCF, 2 runs (14 atoms): 179 to 183 s each on 16 vCPUs (AMD EPYC).", "vibrations by B3LYP-D4 in C-PCM water, in PySCF, 3 runs (2 to 12 atoms): 4 to 189 s each on 4 vCPUs (AMD EPYC).", "search by a learned potential (OrbMol-v2) plus a model of solvation, 2 runs (2 atoms): 11 to 13 s each on 4 vCPUs (AMD EPYC).", "def2-TZVPD single points in PySCF, in four functionals in SMD water, and in ωB97M-V also in C-PCM and a vacuum, 10 runs (2 to 26 atoms): 5 to 1,133 s each on 4 vCPUs (AMD EPYC, Intel Xeon)."]}